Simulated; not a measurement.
{"property": "core-level binding energies and their shifts (XPS)", "surface": "hydroxylated monoclinic HfO₂(-111), with 2.3 terminal OH and 2.3 bridging OH per nm²", "species": "What this step leaves on the surface.", "step": "Condensation, on hydroxylated monoclinic HfO₂(-111), with 2.3 terminal OH and 2.3 bridging OH per nm²: first HfCl₄ binds at O–H and loses Cl as HCl; then H₂O replaces the grafted group's Cl with OH, releasing HCl (three times); and in this step the grafted group loses OH as H₂O to another O–H", "equation": "O–H* + O–Hf(OH)₃* → (O)₂Hf(OH)₂* + H₂O", "notation": "A star marks what is bound to the surface. The atoms before a grafted atom count the surface's hydrogens that its ligands have taken, and it may be bonded to more.", "molecules": ["HfCl₄, hafnium tetrachloride", "H₂O, water"], "structure_from": "r²SCAN+rVV10 in our DFT code relaxed it, after a search with a learned potential. In that functional the step's energy is +2.06 eV, where a negative one is downhill. That doesn't show that the step occurs, and the product may have lower forms.", "series": ["Core levels after a step on several surfaces: first HfCl₄ binds at X–H and loses Cl as HCl; then H₂O replaces the grafted group's Cl with OH, releasing HCl (three times); and in this step the grafted group loses OH as H₂O to another X–H, changing the surface", "Core levels after a step on hydroxylated monoclinic HfO₂(-111), with 2.3 terminal OH and 2.3 bridging OH per nm²: first MCl₄ binds at O–H and loses Cl as HCl; then H₂O replaces the grafted group's Cl with OH, releasing HCl (three times); and in this step the grafted group loses OH as H₂O to another O–H, changing the central atom M"], "slab": "The slab was cut from the bulk crystal, with 3 trilayers, of which the lowest is held. Water was split on it, at places that were sought with the learned potential PET-MAD and ranked in r²SCAN+rVV10. Its back has the same ending, which is held too. Here its cell has 80 O, 37 Hf and 12 H in all, on 1.31 nm², which makes 0.76 of the added species per nm². A terminal OH can lean over to bridge two Hf at almost no change of energy, so an adsorbate can move it. On the like face of ZrO₂ every OH is bridging.", "definition": "A binding energy is the energy that takes one electron out of that atom's core shell, with the other electrons relaxed and the nuclei held, as in the main line of an X-ray photoelectron spectrum (XPS). It counts from the clean face's vacuum level, with the substrate's own lines held where they are on the clean face, as spectra are aligned in practice. A measured spectrum counts from the sample's Fermi level, and so lies several eV lower, so it's the distances between the lines here, the substrate's included, that compare with one. A shift is this line less the other, so that a positive one is a higher binding energy. Its initial-state part is the change in the depth of the shell's Kohn–Sham level without a hole, and its final-state part is the rest, which is negative where the hole is better screened. Satellites, multiplets and vibrations are left out.", "method": "Plane-wave PAW DFT in VASP 6.6.1, in r²SCAN, HSE06 and PBEsol, all on that one structure, with a cutoff of 450 eV, real-space projectors, Gaussian smearing of 0.05 eV, the Γ point, and the Coulomb kernel cut off across the vacuum. The PAW files are O, Hf_sv_GW and H. Each energy is the difference of two self-consistent total energies, with and without the hole (ΔSCF). The hole is spherical and has no spin, and the rest of the core is frozen. The runs have no spin. The electron leaves the slab. Our own classical correction turns the thin slab, with a hole in every cell, into a thick solid with one hole. It treats the hole as a charge in a layered dielectric (after Komsa and Pasquarello, Phys. Rev. Lett. 110, 095505, 2013), whose permittivity is the slab's own answer to a field in r²SCAN. With a hole the bands' fillings are held, with few or no empty bands, so VASP's warnings of too few bands and of their order are expected. The energy is minimised until a step gains under 3 meV, or for at most 16 steps (twice, if those still gain over 30), in PBEsol from the ground state's orbitals, and then in each other functional from the last one's. That aims at the state which grows out of the ground state, though where the hole pulls an empty level down, electrons can drift into it. Charges are Bader's, from critic2, and count the hole's own. They're only a rough guide to a shift, since a hole makes its atom's basin swell, and the border between two atoms of one element moves easily. So a species' gain of Bader electrons overstates what the hole draws from the slab, most of all where its atom is bonded to the surface. A bond here is a distance within about 0.4 Å of the sum of two covalent radii.", "scale": "The calculation gives only differences, so each functional is made to match one measured line of each element, which no shift depends on: Hf 4f7/2 at 14.2 eV from the Fermi level in hafnium (as given by the X-Ray Data Booklet), with HSE06 made to match r²SCAN on HfCl4 gas instead; O 1s at 539.9 eV in H2O gas (as given by Ozaki et al., 2016). ", "known_errors": "Our lab check was on OH, water and small molecules on oxides, half of them on TiO₂. r²SCAN missed 14 measured shifts between two lines of one element in one sample by 0.30 eV on average, or 11% of their mean size (HSE06 by 0.31 eV and PBEsol by 0.29 eV), and by 1.1 at most, and had the right sign in 14 of the 14 of 0.2 eV or more. It missed 4 distances between lines of unlike elements by 0.34 eV on average, or 0.16% (HSE06 by 0.26 eV and PBEsol by 0.53 eV), and by 0.5 at most. That met our own marks. It had no case like this one, with such a species on this sort of substrate, so these values' errors may be larger. A transition metal's own line in a compound is less sure: r²SCAN missed 6 measured shifts of Ti, Cr, Fe and Co between gases by 0.45 eV on average, or 18% (HSE06 by 0.30 eV). The scale of Hf is set in a metallic crystal, and carries over to other materials less well. On such scales r²SCAN's binding energies of gases were off from measurements by -0.1 to +0.1 eV for Sn, -1.2 to -0.3 eV for Ti, -1.1 to -0.3 eV for Cr, +0.3 to +0.4 eV for Fe and +0.2 to +0.9 eV for Co (at most 0.3%), and no other element was tested. A distance between such a line and another element's has that error too, and shifts between like compounds should be surer. On the molecules by which we chose the PAW files, r²SCAN's shifts differed on average from those of all-electron PySCF, whose whole core relaxes, by 0.04 eV for Hf (2%; 3 molecules; 0.25 eV in the final-state part alone) and 0.03 eV for O (2%; 8 molecules; 0.05 eV in the final-state part alone). In tests on a few insulators and semiconductors, a line moved by 0.03 eV on average and 0.16 at most with the holes twice as far apart, at the same coverage (21 holes, in PBEsol); by 0.03 eV on average and 0.10 at most with a thicker slab (9 holes, in PBEsol); by 0.01 eV on average and 0.08 at most with a finer k-mesh (15 holes, in PBEsol); by 0.03 eV on average and 0.13 at most with a cutoff of 600 eV and exact projectors (9 holes, in r²SCAN). Between our thin slabs of one compound, the distance of the substrate's own lines from each other varies by up to about 0.4 eV (0.7 in SrTiO₃). No shift of a surface species from a free molecule was checked against measurements, and such a one also has the error of the face's vacuum level. The lines are for this coverage, and include the field of the species in the other cells. In three PBEsol tests outside metals, a quarter of the coverage moved a line by 0.14 to 0.37 eV, or 14 to 27% of the species' change to the vacuum level. A line also depends on its structure: bonds 0.02 Å shorter moved one molecule's Hf 4f by 0.22 eV.", "substrate": {"about": "Its own lines are of a hole on one atom near the clean slab's middle, which is only 5 Å under its outermost atoms, moved by their initial-state shifts to the mean of that element's atoms there.", "binding_energy_eV": {"Hf 4f7/2": {"r²SCAN": 21.33, "HSE06": 21.31, "PBEsol": 20.97}, "O 1s": {"r²SCAN": 535.2, "HSE06": 535.2, "PBEsol": 535.35}}, "standard_deviation_of_those_atoms'_levels_in_r²SCAN_eV": {"Hf": 0.05, "O": 0.21}, "electronic_permittivity_in_the_slab's_middle_in_r²SCAN": 4.5, "change_of_the_vacuum_level_from_the_clean_face's_in_r²SCAN_eV": -0.39}, "lines": [{"line": "Hf 4f7/2", "atom": "Hf1", "which_is": "Hf in H2HfO2, bonded to 2 O, and to 2 O of the surface", "atoms_like_it_with_itself": 1, "bond_lengths_ang": {"O": [1.93, 2.04], "surface O": [1.89, 1.93]}, "height_over_the_clean_face's_outermost_heavy_atom_ang": 0.8, "binding_energy_eV": {"r²SCAN": 21.62, "HSE06": 21.63, "PBEsol": 21.28}, "shifts": [{"from": "the substrate's own line", "eV": {"r²SCAN": 0.29, "HSE06": 0.32, "PBEsol": 0.31}, "initial-state_part_in_r²SCAN_eV": -0.25, "final-state_part_in_r²SCAN_eV": 0.54}, {"from": "free HfCl4's Hf bonded to 4 Cl", "eV": {"r²SCAN": -2.65, "HSE06": -2.64, "PBEsol": -2.6}, "initial-state_part_in_r²SCAN_eV": -1.9, "final-state_part_in_r²SCAN_eV": -0.75}], "in_r²SCAN": {"bader_charge_without_and_with_the_hole_e": [2.54, 2.7], "species'_gain_of_bader_electrons_with_the_hole": 0.55, "correction_for_the_hole's_images_already_included_eV": 2.58}}, {"line": "O 1s", "atom": "O2", "which_is": "O in H2HfO2, bonded to H and Hf, and to Hf of the surface", "atoms_like_it_with_itself": 1, "bond_lengths_ang": {"H": [0.97], "Hf": [2.04], "surface Hf": [2.3]}, "height_over_the_clean_face's_outermost_heavy_atom_ang": 0.6, "binding_energy_eV": {"r²SCAN": 537.34, "HSE06": 537.37, "PBEsol": 537.33}, "shifts": [{"from": "the substrate's own line", "eV": {"r²SCAN": 2.14, "HSE06": 2.18, "PBEsol": 1.98}, "initial-state_part_in_r²SCAN_eV": 1.06, "final-state_part_in_r²SCAN_eV": 1.08}, {"from": "free H2O's O bonded to 2 H", "eV": {"r²SCAN": -2.55, "HSE06": -2.53, "PBEsol": -2.57}, "initial-state_part_in_r²SCAN_eV": 0.7, "final-state_part_in_r²SCAN_eV": -3.25}], "in_r²SCAN": {"bader_charge_without_and_with_the_hole_e": [-1.34, -0.83], "species'_gain_of_bader_electrons_with_the_hole": 0.27, "correction_for_the_hole's_images_already_included_eV": 2.56}}, {"line": "O 1s", "atom": "O3", "which_is": "O in H2HfO2, bonded to H and Hf", "atoms_like_it_with_itself": 1, "bond_lengths_ang": {"H": [0.95], "Hf": [1.93]}, "height_over_the_clean_face's_outermost_heavy_atom_ang": 2.5, "binding_energy_eV": {"r²SCAN": 537.14, "HSE06": 537.16, "PBEsol": 537.13}, "shifts": [{"from": "the substrate's own line", "eV": {"r²SCAN": 1.93, "HSE06": 1.96, "PBEsol": 1.78}, "initial-state_part_in_r²SCAN_eV": 0.37, "final-state_part_in_r²SCAN_eV": 1.56}, {"from": "free H2O's O bonded to 2 H", "eV": {"r²SCAN": -2.76, "HSE06": -2.74, "PBEsol": -2.77}, "initial-state_part_in_r²SCAN_eV": 0.0, "final-state_part_in_r²SCAN_eV": -2.76}], "in_r²SCAN": {"bader_charge_without_and_with_the_hole_e": [-1.3, -0.74], "species'_gain_of_bader_electrons_with_the_hole": 0.26, "correction_for_the_hole's_images_already_included_eV": 2.89}}, {"line": "Hf 4f7/2", "atom": "Hf4", "which_is": "surface Hf bonded to 6 O, and to O of the species", "atoms_like_it_with_itself": 1, "bond_lengths_ang": {"O": [2.04, 2.07, 2.1, 2.13, 2.26, 2.32], "species O": [2.3]}, "height_over_the_clean_face's_outermost_heavy_atom_ang": -1.6, "binding_energy_eV": {"r²SCAN": 21.63, "HSE06": 21.64, "PBEsol": 21.25}, "shifts": [{"from": "the substrate's own line", "eV": {"r²SCAN": 0.3, "HSE06": 0.33, "PBEsol": 0.28}, "initial-state_part_in_r²SCAN_eV": 0.22, "final-state_part_in_r²SCAN_eV": 0.08}], "in_r²SCAN": {"bader_charge_without_and_with_the_hole_e": [2.65, 2.79], "correction_for_the_hole's_images_already_included_eV": 2.31}}, {"line": "O 1s", "atom": "O5", "which_is": "surface O bonded to 2 Hf, and to Hf of the species", "atoms_like_it_with_itself": 1, "bond_lengths_ang": {"Hf": [2.07, 2.26], "species Hf": [1.93]}, "height_over_the_clean_face's_outermost_heavy_atom_ang": -0.6, "binding_energy_eV": {"r²SCAN": 535.57, "HSE06": 535.59, "PBEsol": 535.7}, "shifts": [{"from": "the substrate's own line", "eV": {"r²SCAN": 0.36, "HSE06": 0.39, "PBEsol": 0.35}, "initial-state_part_in_r²SCAN_eV": 0.08, "final-state_part_in_r²SCAN_eV": 0.28}], "in_r²SCAN": {"bader_charge_without_and_with_the_hole_e": [-1.27, -0.76], "correction_for_the_hole's_images_already_included_eV": 2.44}}, {"line": "O 1s", "atom": "O6", "which_is": "surface O bonded to Hf, and to Hf of the species", "atoms_like_it_with_itself": 1, "bond_lengths_ang": {"Hf": [2.04], "species Hf": [1.89]}, "height_over_the_clean_face's_outermost_heavy_atom_ang": 0.1, "binding_energy_eV": {"r²SCAN": 535.04, "HSE06": 535.03, "PBEsol": 535.16}, "shifts": [{"from": "the substrate's own line", "eV": {"r²SCAN": -0.17, "HSE06": -0.16, "PBEsol": -0.19}, "initial-state_part_in_r²SCAN_eV": -0.4, "final-state_part_in_r²SCAN_eV": 0.23}], "in_r²SCAN": {"bader_charge_without_and_with_the_hole_e": [-1.24, -0.73], "correction_for_the_hole's_images_already_included_eV": 2.51}}], "agreement_of_the_functionals": {"shifts_whose_sign_they_agree_on": 9, "shifts_whose_sign_they_disagree_on": 0, "their_mean_span": "0.07 eV, or 5% of the shifts' mean size"}, "clean_face's_top_atoms'_binding_energies_in_r²SCAN_eV": ["O bonded to H and Hf, 0.0 Å deep: 535.96", "Hf bonded to 7 O, 1.9 Å deep: 21.28", "Hf bonded to 7 O, 2.2 Å deep: 21.59", "O bonded to H and 2 Hf, 0.6 Å deep: 536.22", "O bonded to 3 Hf, 1.3 Å deep: 534.75", "O bonded to 3 Hf, 1.2 Å deep: 535.15", "Hf bonded to 6 O, 1.9 Å deep: 21.52", "O bonded to 4 Hf, 2.8 Å deep: 535.51", "O bonded to 3 Hf, 2.0 Å deep: 534.75", "O bonded to 3 Hf, 1.7 Å deep: 535.11", "O bonded to 3 Hf, 3.2 Å deep: 535.19"], "structure": {"about": "In Å, with z along the outward normal. The atoms with lines are numbered, and the rest of the species and the slab's nearest atoms follow.", "cell_ang": [[11.87, 0.0, 0.0], [-4.945, 11.033, 0.0], [0.0, 0.0, 24.0]], "atoms": ["Hf1 0.00 0.00 0.00", "O2 -2.02 0.17 -0.19", "O3 0.66 -0.74 1.65", "Hf4 -2.07 -0.38 -2.43", "O5 -0.22 -1.24 -1.47", "O6 1.00 1.43 -0.72", "H -2.60 0.94 -0.23", "H 1.33 -0.83 2.33", "O -3.17 1.61 -1.98", "O -1.05 -1.29 -3.94", "Hf 1.22 1.78 -2.71", "Hf 0.71 -2.17 -3.07", "O -0.80 1.22 -2.72", "O -3.82 -0.29 -3.59", "O -2.98 -2.29 -2.14", "O 3.29 1.40 -2.19", "O -0.53 -3.76 -2.58", "O 1.64 -0.17 -3.45", "O 2.51 -2.18 -1.98", "O 0.12 3.62 -2.56", "Hf -5.06 -1.91 -2.75", "Hf -1.89 3.08 -2.76", "Hf -4.93 1.54 -3.05", "O -2.16 0.26 -5.93"]}, "run_times": ["the ground state of a slab in VASP, in PBEsol and then r²SCAN and then HSE06, with its answer to a field (129 atoms): 3,264 s on 16 vCPUs (AMD EPYC).", "a core hole of a slab in VASP, in PBEsol and then r²SCAN and then HSE06, 6 runs (129 atoms): 2,360 to 2,914 s each on 16 vCPUs (AMD EPYC)."]}